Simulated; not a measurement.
{"formula": "Sn", "space_group": "I4_1/amd", "property": "core-level binding energy in X-ray photoemission", "of": {"line": "Sn 3d5/2"}, "method": {"name": "HSE06 without the valence electrons' spin–orbit coupling, with a core electron lifted to the Fermi level on one atom in a supercell of 32 atoms, and the valence electrons relaxed (ΔSCF)", "program": "dft", "known_error": "In our tests without moments, this calculation in HSE06 put 15 measured lines of elements past Ti too low by 0.4 to 2.8 eV, so only differences between one element's crystals should be set against measurements."}, "notes": ["The energies are the calculation's own, with no measured line to set their scale. In the supercell, the DFT code's search for a lower state of the electrons was off. Satellites, vibrations and surfaces are left out.", "The remaining notes are on the crystal's structure and ground state.", "A real form can lie above another if it is made at high pressure or temperature. DFT can also misrank two forms, as r²SCAN puts rutile above anatase, and hcp Co above bcc.", "r²SCAN puts grey tin, the reference for Sn, about 0.1 eV per atom too far below white tin, the metal (against the real difference in Mehl et al., arXiv:2010.07168). So a metal's formation energy can be about 0.1 eV too high for each Sn atom, as our fit to measured intermetallics also finds, with a wide scatter. That changes its energy above the hull only where elemental Sn is a competing phase."], "caution": "The crystal's structure or ground state is in some doubt; see the notes after the results.", "structure": {"origin_choice": 2, "cell": {"a": 5.881, "c": 3.19}, "sites": [["Sn", "4a", 0, 0.75, 0.125]], "relaxed_in": "r²SCAN", "starting_structure": "a measured one from the Crystallography Open Database"}, "values": {"binding_energy_from_the_fermi_level_eV": 482.29, "counted_from": "the Fermi level"}, "ground_state": {"method": "r²SCAN", "program": "dft", "energy_above_hull_meV_per_atom": 126, "magnetic_order": "none"}, "notes_on_the_results": {"notes": ["The same calculation in plain r²SCAN gives 484.70 eV. Part of that difference is the core's own, and alike in all of the element's crystals.", "The energies include −0.12 eV, by which a finer search of the k-points moves their zero in the ground state's own functional.", "The remaining notes are on the crystal's structure and ground state.", "Another structure of this formula, a measured one (COD 9008568) in space group Fd-3m, lies 126 meV per atom below the crystal."]}, "run_times": {"this_property": ["HSE06 single point (2 atoms, 500 k-points): 55 s on 16 vCPUs (Intel Xeon).", "HSE06 ΔSCF core-level binding energy from a ground state and a spin-polarised core-hole run (32 atoms, 3×3×3 k-mesh): 14 min on 32 vCPUs (AMD EPYC).", "r²SCAN single point (2 atoms, 432 k-points): 11 s on 4 vCPUs (AMD EPYC).", "r²SCAN ΔSCF core-level binding energy from a ground state and a spin-polarised core-hole run (32 atoms, 3×3×3 k-mesh): 71 s on 16 vCPUs (AMD EPYC).", "Together these used 8.3 vCPU-hours."]}}